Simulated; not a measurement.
{"formula": "Pd8Bi", "space_group": "I4/mmm", "property": "plasma frequency and Fermi velocity", "method": {"name": "r²SCAN", "program": "The DFT code and BoltzTraP2 26.3.1", "known_error": "In our tests on 28 metals, its plasma frequencies missed the measured ones by 13% in the median and were mostly too high, most of all in the magnets Fe and FeSn, at 1.7 and 2.6 times the measured."}, "notes": ["BoltzTraP2 interpolated the bands from 150 irreducible k-points. The sums over the Fermi surface are at 300 K, without spin–orbit coupling. The plasma frequency is Drude's, unscreened. All electrons are taken to have one mean free path λ, which isn't calculated. Correlations that make electrons heavier are left out."], "structure": {"cell": {"a": 8.394, "c": 4.048}, "sites": [["Pd", "8h", 0.33, 0.33, 0], ["Pd", "8i", 0.3369, 0, 0], ["Bi", "2a", 0, 0, 0]], "relaxed_in": "r²SCAN", "starting_structure": "a calculated one from the Alexandria database"}, "values": {"plasma_frequency_eV": 4.4, "rms_fermi_velocity_1e5_m_per_s": 3.33, "resistivity_times_mean_free_path_1e-16_ohm_m2": 10.2, "lowest_plasma_frequency_eV": 4.3, "highest_plasma_frequency_eV": 4.59, "resistivity_times_mean_free_path_along_best_axis_1e-16_ohm_m2": 10.1, "resistivity_times_mean_free_path_along_worst_axis_1e-16_ohm_m2": 10.3}, "ground_state": {"method": "r²SCAN", "program": "dft", "energy_above_hull_meV_per_atom": 4, "magnetic_order": "none"}, "notes_on_the_results": {"notes": ["The plasma frequency is 4.30 eV in the ab plane and 4.59 along c, with a root mean square of 4.40. On their own k-mesh, these sums have 1.06 states per eV and atom at the Fermi level.", "The resistivity times λ is 10.3 × 10⁻¹⁶ Ω m² in the ab plane and 10.1 along c, with a harmonic mean of 10.2."]}, "run_times": {"this_property": ["r²SCAN single point with band energies (9 atoms, 320 k-points, bands at 78 k-points): 19 s on 4 vCPUs (AMD EPYC).", "r²SCAN single point with band energies, 2 runs (9 atoms, 320 k-points): 10 s (bands at 150 k-points) and 16 s (bands at 320 k-points) on 16 vCPUs (AMD EPYC).", "BoltzTraP2, band interpolation and Boltzmann transport, 2 runs (9 atoms): 9 s (7 bands, 78 irreducible k-points) and 9 s (8 bands, 150 irreducible k-points) on 4 vCPUs (AMD EPYC).", "Together these used 9.4 vCPU-minutes."]}}